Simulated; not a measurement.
{"formula": "CuNiS2", "space_group": "I-42d", "property": "magnetic ground state among collinear orders", "method": {"name": "r²SCAN", "program": "dft", "known_error": "On metals of V to Ni other than oxides and halides in our tests, it told rightly whether a magnet has a net moment or is an antiferromagnet in 82 of 96, made strong magnets' net moments 14% too large on average, and gave moments to 13 of 22 that have no magnetic order. Its competing phases and elements may have used any of our builds. Put on one zero, their energies agreed within 0.13 meV per atom in nine of ten, but about one magnetic run in fifty ended in another state."}, "notes": ["The moments are spins alone, and a site's is that within a sphere whose radius is about 0.4 of its atom's shortest bond.", "Plain r²SCAN's moments in the antiferromagnetic metals that we tested were about right where the measured ones are large, but 1 to 2 μB too high where those are about 2 μB or less. Plain r²SCAN also gives moments, small or large, to many metals that have no magnetic order.", "Without a U, r²SCAN can turn an insulating sulfide or selenide with moments into a metal, as r²SCAN did GaV₄S₈ in our tests, though most such metals had no gap in HSE06 either."], "caution": "Some of these results are doubtful; see the notes after them.", "values": {"magnetic_order": "antiferromagnetic", "kind_of_order_is_decided_in_this_method": true, "net_moment_μB_per_formula_unit": 0.0, "site_moments_μB": {"Ni": [1.04, -1.04]}, "list_of_orders": [{"order": "the ground state's order (spins opposed in all of the Ni–Ni pairs at 3.60 Å and none at 5.12 Å)", "energy_meV_per_magnetic_atom": -47}, {"order": "spins opposed in 3/4 of the Ni–Ni pairs at 3.60 Å and half at 5.12 Å", "energy_meV_per_magnetic_atom": -45}, {"order": "spins opposed in half of the Ni–Ni pairs at 3.60 Å and all at 5.12 Å (0.8 μB on Ni)", "energy_meV_per_magnetic_atom": -11.2}, {"order": "spins opposed in half of the Ni–Ni pairs at 3.60 Å and none at 5.12 Å (0.7 μB on Ni)", "energy_meV_per_magnetic_atom": -9.3}, {"order": "parallel spins (0.6 μB on Ni)", "energy_meV_per_magnetic_atom": 0}]}, "structure": {"cell": {"a": 5.188, "c": 10.032}, "sites": [["Cu", "4a", 0, 0, 0], ["Ni", "4b", 0, 0, 0.5], ["S", "8d", 0.2616, 0.25, 0.125]], "relaxed_in": "r²SCAN", "starting_structure": "a calculated one from the Alexandria database"}, "ground_state": {"method": "r²SCAN", "program": "dft", "energy_above_hull_meV_per_atom": 29}, "notes_on_the_results": {"notes": ["By their coarse meshes of k-points, the list's energies can be several meV off.", "Another structure of this formula, one from Alexandria in space group Cmc2_1, lies 9 meV per atom below the crystal.", "Spins are opposed in all of the Ni–Ni pairs at 3.61 Å and in none at 5.19 Å. The spins form alternating (001) layers, 2.5 Å apart.", "This is the lowest state found from 11 collinear starts. The list's distances and energies, per Ni, are from rougher runs with fewer k-points, on the structure relaxed from parallel spins. With the two compared states relaxed and with the full k-points, this state lies 54 meV per Ni below parallel spins. The list leaves out further states, from −8.3 up."]}}